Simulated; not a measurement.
{"formula": "LiPSe2", "space_group": "Cc", "property": "electric field gradients and quadrupole couplings", "method": {"name": "r²SCAN", "program": "dft", "known_error": "In our tests on 74 crystals, 83 quadrupole couplings of various elements lay typically 10% from the measured ones, and within 25% four times in five, though small ones can be far off."}, "notes": ["The gradients are for atoms at rest. Vzz is the tensor's principal value of largest size. A coupling is the size of eQVzz/h, for the isotope's tabulated quadrupole moment Q (Stone, IAEA, INDC(NDS)-0833, 2021). A site's number counts its element's sites in the structure's order.", "The remaining notes are on the crystal's structure and ground state.", "The gap in r²SCAN is typically 20 to 30% too narrow, by our tests."], "structure": {"cell": {"a": 12.273, "b": 5.597, "c": 5.513, "beta": 112.18}, "sites": [["Li", "4a", 0, 0.2253, 0], ["P", "4a", 0.2099, 0.2935, 0.6586], ["Se", "4a", 0.0152, 0.2671, 0.518], ["Se", "4a", 0.2534, 0.3043, 0.2802]], "relaxed_in": "r²SCAN", "starting_structure": "a calculated one, made by putting other elements into a structure from the Materials Project or the Crystallography Open Database and relaxing it with the learned potential PET-OMat"}, "values": {"sites": {"Li": {"Vzz_1e21_V_per_m2": 0.075, "asymmetry": 0.17, "Vzz_axis": "towards a neighbouring Se", "isotope": "7Li", "quadrupole_coupling_size_MHz": 0.073, "highest_NQR_line_MHz": 0.037}, "P": {"Vzz_1e21_V_per_m2": -9.28, "asymmetry": 0.35}, "Se1": {"Vzz_1e21_V_per_m2": 41.3, "asymmetry": 0.09}, "Se2": {"Vzz_1e21_V_per_m2": -41.0, "asymmetry": 0.37}}}, "ground_state": {"method": "r²SCAN", "program": "dft", "energy_above_hull_meV_per_atom": 71, "magnetic_order": "none"}, "run_times": {"this_property": ["r²SCAN single point with electric field gradients (8 atoms, 216 k-points): 22 s on 4 vCPUs (Intel Xeon)."]}}